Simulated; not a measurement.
{"formula": "Ba2HfSe4", "space_group": "I4/mmm", "property": "spin–orbit splittings at the band edges", "method": {"name": "r²SCAN with spin–orbit coupling", "program": "dft", "known_error": "In our tests on 11 semiconductors with no atom heavier than tellurium, r²SCAN's split-off energies were typically 5% under the measured ones (in Carrier and Wei, arXiv:cond-mat/0403409), while its gaps are usually too narrow, and its spin splittings have had only one test against measurement (Sakano et al., arXiv:1205.3005)."}, "notes": ["The bands, and so the gap, were made self-consistent with spin–orbit coupling, with no atom moved.", "The crystal has an inversion, which with time reversal keeps every level twofold, so no band's spins are split.", "Coordinates of k are in the reciprocal axes of the conventional cell."], "caution": "The crystal's structure or ground state is in some doubt; see the notes after the results.", "structure": {"cell": {"a": 5.135, "c": 16.347}, "sites": [["Ba", "4e", 0, 0, 0.3585], ["Hf", "2a", 0, 0, 0], ["Se", "4c", 0, 0.5, 0], ["Se", "4e", 0, 0, 0.1643]], "relaxed_in": "r²SCAN+rVV10", "starting_structure": "a calculated one from the Alexandria database"}, "values": {"r²SCAN_gap_without_the_coupling_eV": 0.82, "r²SCAN_gap_with_the_coupling_eV": 0.79, "valence_top_at": "zone-boundary point k = (0.5, 0.5, 0)", "conduction_bottom_at": "Γ", "valence_spin_splitting_meV": 0, "valence_spin_splitting_coefficient_α_eV_Å": 0, "conduction_spin_splitting_meV": 0, "conduction_spin_splitting_coefficient_α_eV_Å": 0}, "ground_state": {"method": "r²SCAN+rVV10", "program": "dft", "energy_above_hull_meV_per_atom": 40, "magnetic_order": "none"}, "notes_on_the_results": {"notes": ["Without the coupling, neither edge is a threefold level that lies clear of the other bands, so no split-off energy is given.", "The remaining notes are on the crystal's structure and ground state.", "At its size, the gap in r²SCAN+rVV10 is typically 20 to 40% too narrow, by our tests, and can be under half the real one."]}, "run_times": {"this_property": ["r²SCAN single point, 2 runs (7 atoms): 7 s (75 k-points) and 9 s (200 k-points) on 4 vCPUs (AMD EPYC).", "r²SCAN single point with band energies, 4 runs (7 atoms, 100 k-points): from 7 s (bands at 14 k-points) to 16 s (bands at 61 k-points) on 4 vCPUs (AMD EPYC), summing to 46 s.", "r²SCAN+SOC single point with band energies (7 atoms, 64 k-points, with a search for the band edges over many further k-points): 13 s on 16 vCPUs (AMD EPYC).", "Together these used 7.6 vCPU-minutes."]}}